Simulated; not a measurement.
{"formula": "Mg3B7O13Cl", "space_group": "F-43c", "property": "electric field gradients and quadrupole couplings", "method": {"name": "r²SCAN", "program": "dft", "known_error": "In our tests on 74 crystals, 83 quadrupole couplings of various elements lay typically 10% from the measured ones, and within 25% four times in five, though small ones can be far off."}, "notes": ["The gradients are for atoms at rest. Vzz is the tensor's principal value of largest size. A coupling is the size of eQVzz/h, for the isotope's tabulated quadrupole moment Q (Stone, IAEA, INDC(NDS)-0833, 2021). A site's number counts its element's sites in the structure's order.", "The remaining notes are on the crystal's structure and ground state.", "A real form can lie above another if it is made at high pressure or temperature. DFT can also misrank two forms, as r²SCAN puts rutile above anatase, and hcp Co above bcc.", "The gap in r²SCAN is typically 20 to 30% too narrow, by our tests."], "values": {"sites": {"Mg": {"Vzz_1e21_V_per_m2": 4.26, "asymmetry": 0.0, "isotope": "25Mg", "quadrupole_coupling_size_MHz": 20.5, "highest_NQR_line_MHz": 6.15}, "B1": {"Vzz_1e21_V_per_m2": -0.063, "asymmetry": 0.0, "Vzz_axis": "along ⟨100⟩", "isotope": "11B", "quadrupole_coupling_size_MHz": 0.062, "highest_NQR_line_MHz": 0.031}, "B2": {"Vzz_1e21_V_per_m2": 1.39, "asymmetry": 0.0, "Vzz_axis": "along ⟨111⟩", "isotope": "11B", "quadrupole_coupling_size_MHz": 1.37, "highest_NQR_line_MHz": 0.684}, "O1": {"Vzz_1e21_V_per_m2": 0.0}, "O2": {"Vzz_1e21_V_per_m2": -9.0, "asymmetry": 0.78, "isotope": "17O", "quadrupole_coupling_size_MHz": 5.57, "highest_NQR_line_MHz": 1.53}, "Cl": {"Vzz_1e21_V_per_m2": 0.0}}}, "structure": {"cell": {"a": 12.051}, "sites": [["Mg", "24c", 0, 0.25, 0.25], ["B", "24d", 0.25, 0, 0], ["B", "32e", 0.0804, 0.0804, 0.0804], ["O", "8a", 0, 0, 0], ["O", "96h", 0.0199, 0.098, 0.1808], ["Cl", "8b", 0.25, 0.25, 0.25]], "relaxed_in": "r²SCAN", "starting_structure": "a measured one from the Crystallography Open Database"}, "ground_state": {"method": "r²SCAN", "program": "dft", "energy_above_hull_meV_per_atom": 8, "magnetic_order": "none"}, "notes_on_the_results": {"notes": ["By Löwdin's projections, B1's p orbital along the axis of Vzz holds 0.57 electrons, and the two across it 0.60 each on average; B2's p orbital along the axis of Vzz holds 0.56 electrons, and the two across it 0.60 each on average. These counts move charge from anions to cations, so they compare only between sites with like neighbours, and to about 0.03 electron. In our tests an imbalance of under 0.2 electron followed the gradient poorly.", "The remaining notes are on the crystal's structure and ground state.", "The crystal lies 8 meV per atom above another structure of this formula, one from the Materials Project in space group Pca2_1."]}, "run_times": {"this_property": ["r²SCAN single point with electric field gradients (48 atoms, 5×5×5 k-mesh): 9 s on 16 vCPUs (AMD EPYC).", "r²SCAN single point (48 atoms, 5×5×5 k-mesh): 15 s on 16 vCPUs (AMD EPYC).", "Together these used 6.4 vCPU-minutes."]}}